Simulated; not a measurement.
{"formula": "Na3Ag3CuF8", "space_group": "C2/m", "property": "magnetic ground state among collinear orders", "method": {"name": "r²SCAN", "program": "dft", "known_error": "On insulators without a U in our tests, it told rightly whether a magnet has a net moment or is an antiferromagnet in 124 of 135, missed measured ordered moments by 0.4 μB on average, and gave an order to 9 of 22 that really have none. Its competing phases and elements may have used any of our builds. Put on one zero, their energies agreed within 0.13 meV per atom in nine of ten, but about one magnetic run in fifty ended in another state."}, "notes": ["The moments are spins alone, and a site's is that within a sphere whose radius is about 0.4 of its atom's shortest bond.", "A label such as F3 counts that element's sites, in the structure's order."], "caution": "Some of these results are doubtful; see the notes after them.", "values": {"magnetic_order": "ferromagnetic", "kind_of_order_is_decided_in_this_method": false, "net_moment_μB_per_formula_unit": 1.0, "magnetisation_T": 0.055, "site_moments_μB": {"Cu": 0.77, "F3": 0.06}, "list_of_orders": [{"order": "spins opposed in all of the Cu–Cu pairs at 6.44 Å, half at 6.51 Å and all at 6.77 Å", "energy_meV_per_magnetic_atom": -0.3}, {"order": "spins opposed in none of the Cu–Cu pairs at 6.44 Å, none at 6.51 Å and all at 6.77 Å", "energy_meV_per_magnetic_atom": -0.2}, {"order": "spins opposed in none of the Cu–Cu pairs at 6.44 Å, all at 6.51 Å and all at 6.77 Å", "energy_meV_per_magnetic_atom": -0.1}, {"order": "spins opposed in all of the Cu–Cu pairs at 6.44 Å, half at 6.51 Å and none at 6.77 Å", "energy_meV_per_magnetic_atom": 0.0}, {"order": "parallel spins", "energy_meV_per_magnetic_atom": 0}]}, "structure": {"cell": {"a": 11.305, "b": 6.442, "c": 6.766, "beta": 121.35}, "sites": [["Na", "2a", 0, 0, 0], ["Na", "4e", 0.25, 0.25, 0], ["Ag", "2d", 0, 0.5, 0.5], ["Ag", "4f", 0.25, 0.25, 0.5], ["Cu", "2b", 0, 0.5, 0], ["F", "4i", 0.2345, 0, 0.2137], ["F", "4i", 0.2628, 0, 0.7704], ["F", "8j", 0.0138, 0.2883, 0.8121]], "relaxed_in": "r²SCAN", "starting_structure": "a calculated one from the Alexandria database"}, "ground_state": {"method": "r²SCAN", "program": "dft", "energy_above_hull_meV_per_atom": 30}, "notes_on_the_results": {"notes": ["By their coarse meshes of k-points, the list's energies can be several meV off.", "The lowest orders that were compared lie within 1 meV per magnetic atom of each other, so in this method the crystal would order only below about 10 K, if at all, unless other pairs of spins couple more strongly.", "The magnetic order is undecided, since the lowest states are too close to rank with confidence. One of them has opposed spins and no net moment, and the values are for another.", "No state is clearly lower than this one, of those found from seven collinear starts. The list's distances and energies, per Cu, are from rougher runs with fewer k-points, on the structure relaxed from parallel spins. With the full k-points, and relaxed only where that promised a gain, the best other state lies 0.3 meV per Cu lower. That is so slight that parallel spins are shown by convention. The gap depends on the order: in r²SCAN and on the same k-points, another state, with opposed spins and no net moment, has a gap that is 0.10 eV wider. The list leaves out further states, from +0.1 up.", "Without a U, the gap in r²SCAN of a compound with moments on an open d shell can be several times too narrow."]}}